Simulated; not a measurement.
{"formula": "Pt2In2Ga", "space_group": "Immm", "property": "orbital make-up of the electronic states", "method": {"name": "r²SCAN, with Löwdin's projections of the states", "program": "our DFT code", "known_error": "In our tests on 61 crystals, our DFT code and VASP agreed within 0.05 eV on a centre and 1 point on a share nine times in ten, but another choice of orbitals often changes a share by 10 to 60% of itself, and typically moves a centre by 0.1 eV, or by 0.3 for an early metal's d and 0.7 for a metal's p."}, "notes": ["Our DFT code projects the states on free atoms' orbitals, made orthogonal by Löwdin's method, and our own script averages over energy, so counts and shares are approximate.", "A shell's centre is the mean energy of the middle 80% of its filled states, over all its element's atoms, and its marks are the means around their 10% and 90% points. Its count includes its share of the bonds, so a formally empty shell has one too.", "Energies are from the Fermi level, and states are counted down to −12 eV, or −17 for In 5s, In 5p, Ga 4s and Ga 4p. A shell may have gaps between its marks, so its centre is a mean and needn't be a level. Weight in a distant band can pull a mark far out, and the centre too.", "Densities of states are of both spins, and are converged to about 5%, except beside narrow peaks and in dips. Those at the Fermi level are averaged over about 0.1 eV, so beside a steep edge they take in its tail.", "The rest of the states lies in shells that aren't named, such as most elements' outer s, or in no orbital, as between the atoms. Most metals' empty p shells aren't projected on, so their neighbours' counts and shares take in part of that weight.", "These states are calculated without spin–orbit coupling, which would split In 5p and Pt 5d."], "structure": {"cell": {"a": 4.129, "b": 5.499, "c": 8.222}, "sites": [["Pt", "4g", 0, 0.2549, 0], ["In", "4i", 0, 0, 0.3065], ["Ga", "2b", 0, 0.5, 0.5]], "relaxed_in": "r²SCAN", "starting_structure": "a calculated one from the Alexandria database"}, "values": {"filled_shells": {"Pt 5d": {"electrons_per_atom": 9.0, "centre_eV": -4.02, "lower_mark_eV": -6.1, "upper_mark_eV": -2.1}, "In 5s": {"electrons_per_atom": 1.1, "centre_eV": -5.96, "lower_mark_eV": -9.4, "upper_mark_eV": -1.4}, "In 5p": {"electrons_per_atom": 2.0, "centre_eV": -4.16, "lower_mark_eV": -8.8, "upper_mark_eV": -0.8}, "Ga 4s": {"electrons_per_atom": 1.2, "centre_eV": -7.13, "lower_mark_eV": -10.2, "upper_mark_eV": -1.7}, "Ga 4p": {"electrons_per_atom": 2.0, "centre_eV": -4.93, "lower_mark_eV": -8.4, "upper_mark_eV": -1.0}}, "states_at_the_fermi_level_per_eV_per_atom": 0.27, "mean_states_per_eV_per_atom_in_ranges_from_the_fermi_level": {"−1.5 to 0 eV": 0.32, "−0.3 to 0 eV": 0.28, "0 to 0.3 eV": 0.27, "0 to 1.5 eV": 0.32}, "shares_at_the_fermi_level_percent": {"In 5p": 33, "Pt 5d": 30, "Ga 4p": 14, "In 5s": 10, "Ga 4s": 5, "the rest": 7}, "states_at_the_fermi_level_per_eV_per_atom_of_its_element": {"Pt 5d": 0.2, "In 5s": 0.071, "In 5p": 0.23, "Ga 4s": 0.064, "Ga 4p": 0.2}}, "ground_state": {"method": "r²SCAN", "program": "our DFT code", "energy_above_hull_meV_per_atom": 95, "magnetic_order": "none"}, "notes_on_the_results": {"notes": ["Within 1.5 eV of the Fermi level the density of states, per eV and atom and averaged over about 0.1 eV, is highest (0.43) at the upper end of that range. Within 1.5 eV of the Fermi level it is lowest (0.27) at +0.25 eV."]}, "run_times": {"this_property": ["Our DFT code, r²SCAN single point with density of states (5 atoms, 11×11×11 k-mesh, 20×20×20 k-mesh for the density of states): 54 s on 16 vCPUs (Intel Xeon)."]}}